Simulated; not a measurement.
{"formula": "CaBiVO5", "space_group": "P-1", "property": "band gap", "method": {"name": "HSE06, without phonons or spin–orbit coupling, but for the values that name the coupling", "program": "dft"}, "notes": ["HSE06's band edges were sought on its k-mesh, at points where the ground state's bands lie at or near their edges, and where its own levels pointed to a narrower gap. So a place that symmetry doesn't fix is usually taken from those bands, and is only rough.", "The change that spin–orbit coupling makes to the gap is from HSE06 made self-consistent with it.", "Coordinates of k are in the reciprocal axes of the conventional cell."], "caution": "The crystal's structure or ground state is in some doubt; see the notes after the results.", "values": {"band_gap_eV": 4.02, "gap_type": "indirect", "valence_top_at": "near k = (0.38, −0.01, 0.14)", "conduction_bottom_at": "zone-boundary point k = (0.5, −0.5, 0)", "least_direct_gap_eV": 4.07, "least_direct_gap_at": "zone-boundary point k = (0.5, 0, 0)", "band_gap_with_spin_orbit_eV": 3.9, "least_direct_gap_with_spin_orbit_eV": 3.94}, "structure": {"cell": {"a": 5.601, "b": 6.995, "c": 6.998, "alpha": 69.53, "beta": 66.89, "gamma": 84.25}, "sites": [["Ca", "2i", 0.115, 0.1258, 0.1862], ["Bi", "2i", 0.441, 0.2473, 0.4889], ["V", "2i", 0.2166, 0.6612, 0.123], ["O", "2i", 0.0422, 0.1852, 0.8036], ["O", "2i", 0.1641, 0.41, 0.2921], ["O", "2i", 0.2502, 0.68, 0.862], ["O", "2i", 0.2829, 0.0014, 0.4618], ["O", "2i", 0.479, 0.7626, 0.1175]], "relaxed_in": "r²SCAN", "starting_structure": "a calculated one from the Open Quantum Materials Database"}, "ground_state": {"method": "r²SCAN", "program": "dft", "energy_above_hull_meV_per_atom": 10, "band_gap_eV": 3.14, "band_gap_with_spin_orbit_eV": 3.07, "magnetic_order": "none"}, "notes_on_the_results": {"notes": ["The remaining notes are on the crystal's structure and ground state.", "The crystal lies 10 meV per atom above another structure of this formula, a measured one (COD 2002619) in space group Pbca."], "on_the_method": {"known_error": "In our tests on 35 oxides of early transition metals to which it gave over 4 eV, HSE06's gap was always wider than the measured one, mostly an edge of absorption, by 1.0 eV on average."}}, "run_times": {"this_property": ["HSE06 single point with band energies, 2 runs (16 atoms): 14 s (18 k-points, bands at 4 k-points) and 21 s (36 k-points, bands at 7 k-points) on 16 vCPUs (AMD EPYC).", "HSE06+SOC single point with band energies (16 atoms, 18 k-points, bands at 4 k-points): 1.7 min on 16 vCPUs (AMD EPYC).", "Together these used 36 vCPU-minutes."]}}